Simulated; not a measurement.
{"formula": "BaSn5", "space_group": "P6/mmm", "property": "Mössbauer parameters", "of": {"nucleus": "119Sn"}, "method": {"name": "r²SCAN", "program": "dft", "known_error": "In our tests its isomer shifts missed 27 measured ones by 0.12 mm/s on average, and its splittings were typically a quarter off, and too large for tin(II)."}, "notes": ["The parameters are for atoms at rest. Velocities are for the γ ray of 23.87 keV. The splitting has the sign of eQVzz, for the excited level's tabulated quadrupole moment Q of −132 mb (Stone, IAEA, INDC(NDS)-0833, 2021). A site's number counts its element's sites in the structure's order.", "The isomer shift is against CaSnO₃ or SnO₂, from the density at the nucleus by a straight line that is fitted to the measured shifts of 27 sites. How well it ranks similar crystals hasn't been tested.", "Spin–orbit coupling is left out, which can move the gradients at and beside Sn. In our tests it moved some heavy elements' by next to nothing, and Bi's in Bi₂Se₃ by over half.", "The remaining notes are on the crystal's structure and ground state.", "A real form can lie above another if it is made at high pressure or temperature. DFT can also misrank two forms, as r²SCAN puts rutile above anatase, and hcp Co above bcc.", "r²SCAN puts grey tin, the reference for Sn, about 0.1 eV per atom too far below white tin, the metal (against the real difference in Mehl et al., arXiv:2010.07168). So a metal's formation energy can be about 0.1 eV too high for each Sn atom, as our fit to measured intermetallics also finds, with a wide scatter. That changes its energy above the hull only where elemental Sn is a competing phase."], "caution": "The crystal's structure or ground state is in some doubt; see the notes after the results.", "structure": {"cell": {"a": 5.395, "c": 7.233}, "sites": [["Ba", "1a", 0, 0, 0], ["Sn", "1b", 0, 0, 0.5], ["Sn", "4h", "1/3", "2/3", 0.2966]], "relaxed_in": "r²SCAN", "starting_structure": "a calculated one from the Materials Project"}, "values": {"sites": {"Sn1": {"isomer_shift_mm_per_s": 2.89, "quadrupole_splitting_mm_per_s": 1.46, "Vzz_1e21_V_per_m2": -17.6, "asymmetry": 0, "Vzz_axis": "along c (towards a neighbouring Ba)"}, "Sn2": {"isomer_shift_mm_per_s": 2.47, "quadrupole_splitting_mm_per_s": 0.7, "Vzz_1e21_V_per_m2": -8.39, "asymmetry": 0, "Vzz_axis": "along c (towards a neighbouring Sn)"}}, "mean_isomer_shift_mm_per_s": 2.55}, "ground_state": {"method": "r²SCAN", "program": "dft", "energy_above_hull_meV_per_atom": 69, "magnetic_order": "none"}, "notes_on_the_results": {"notes": ["By Löwdin's projections, Sn1's valence shell holds 1.67 s and 2.30 p electrons, of which the p orbital along the axis of Vzz holds 0.90 electrons, and the two across it 0.70 each on average; Sn2's valence shell holds 1.52 s and 2.50 p electrons, of which the p orbital along the axis of Vzz holds 0.89 electrons, and the two across it 0.80 each on average. These counts move charge from anions to cations, so they compare only between sites with like neighbours, and to about 0.03 electron. In our tests an imbalance of under 0.2 electron followed the gradient poorly. In a few test crystals an s electron was worth about +3.6 mm/s of shift, and a p electron −0.4.", "The remaining notes are on the crystal's structure and ground state.", "Another structure of this formula, one built by analogy with a form of BaGe₅, in space group Imma, lies 20 meV per atom below the crystal."]}, "run_times": {"this_property": ["r²SCAN single point with electric field gradients (6 atoms, 2,700 k-points): 9 s on 16 vCPUs (AMD EPYC).", "r²SCAN single point with electric field gradients (6 atoms, 1,296 k-points): 14 s on 4 vCPUs (AMD EPYC).", "r²SCAN single point (6 atoms, 567 k-points): 7 s on 4 vCPUs (AMD EPYC).", "Together these used 3.8 vCPU-minutes."]}}